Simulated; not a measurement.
{"formula": "C18H14Cl2CoN2", "space_group": "P2/c", "property": "orbital make-up of the electronic states", "method": {"name": "r²SCAN+rVV10, with Löwdin's projections of the states", "program": "our DFT code", "known_error": "In our tests on 61 crystals, our DFT code and VASP agreed within 0.05 eV on a centre and 1 point on a share nine times in ten, but another choice of orbitals often changes a share by 10 to 60% of itself, and typically moves a centre by 0.1 eV, or by 0.3 for an early metal's d and 0.7 for a metal's p."}, "notes": ["Our DFT code projects the states on free atoms' orbitals, made orthogonal by Löwdin's method, and our own script averages over energy, so counts and shares are approximate.", "A shell's centre is the mean energy of the middle 80% of its filled states, over all its element's atoms, and its marks are the means around their 10% and 90% points. Its count includes its share of the bonds, so a formally empty shell has one too.", "Energies are from the valence-band top, and states are counted down to −12 eV. A shell may have gaps between its marks, so its centre is a mean and needn't be a level. Weight in a distant band can pull a mark far out, and the centre too.", "The shares of the highest filled and the lowest empty state are means over any states that are degenerate with them. Those within 0.3 eV can differ, since a flatter band nearby can outweigh that state.", "The rest of the states lies in shells that aren't named, such as most elements' outer s, or in no orbital, as between the atoms. Most metals' empty p shells aren't projected on, so their neighbours' counts and shares take in part of that weight.", "The remaining notes are on the crystal's structure and ground state.", "Without a U, the gap in r²SCAN+rVV10 of a compound with moments on an open d shell can be several times too narrow.", "r²SCAN+rVV10 can choose the wrong magnetic order, or give one to a crystal that really has none."], "caution": "Some of these results are doubtful; see the notes after them.", "values": {"filled_shells": {"N 2p": {"electrons_per_atom": 3.6, "centre_eV": -5.45, "lower_mark_eV": -10.1, "upper_mark_eV": -2.0}, "H 1s": {"electrons_per_atom": 0.7, "centre_eV": -6.34, "lower_mark_eV": -10.1, "upper_mark_eV": -3.7}, "Co 3d": {"electrons_per_atom": 7.3, "centre_eV": -2.01, "lower_mark_eV": -4.4, "upper_mark_eV": -0.1}, "C 2p": {"electrons_per_atom": 2.8, "centre_eV": -5.37, "lower_mark_eV": -9.9, "upper_mark_eV": -1.7}, "Cl 3p": {"electrons_per_atom": 5.6, "centre_eV": -2.22, "lower_mark_eV": -3.9, "upper_mark_eV": -1.0}}, "shares_within_0.3_eV_of_the_valence_band_top_percent": {"Co 3d": 78, "Cl 3p": 15, "C 2p": 5, "the rest": 1}, "shares_within_0.3_eV_of_the_conduction_band_bottom_percent": {"Co 3d": 50, "C 2p": 33, "Cl 3p": 8, "N 2p": 5, "the rest": 4}, "shares_of_the_highest_filled_state_percent": {"Co 3d": 72, "Cl 3p": 16, "C 2p": 11, "N 2p": 1, "the rest": 1}, "shares_of_the_lowest_empty_state_percent": {"Co 3d": 49, "C 2p": 34, "Cl 3p": 8, "N 2p": 5, "the rest": 4}}, "structure": {"cell": {"a": 7.439, "b": 7.004, "c": 16.288, "beta": 117.58}, "sites": [["N", "4g", 0.1415, 0.0179, 0.3629], ["H", "4g", 0.0654, 0.359, 0.4078], ["H", "4g", 0.1581, 0.4682, 0.5671], ["H", "4g", 0.165, 0.1972, 0.7823], ["H", "4g", 0.3274, 0.2541, 0.6997], ["H", "4g", 0.3419, 0.4226, 0.9086], ["H", "4g", 0.4139, 0.0805, 0.1753], ["H", "4g", 0.4268, 0.3235, 0.0723], ["Co", "2e", 0, 0.1884, 0.25], ["C", "4g", 0.1417, 0.2642, 0.4665], ["C", "4g", 0.1893, 0.0775, 0.4511], ["C", "4g", 0.1921, 0.3239, 0.5549], ["C", "4g", 0.2, 0.1554, 0.8522], ["C", "4g", 0.2897, 0.2008, 0.6312], ["C", "4g", 0.2918, 0.0464, 0.0284], ["C", "4g", 0.302, 0.2843, 0.9249], ["C", "4g", 0.3387, 0.0184, 0.6182], ["C", "4g", 0.3468, 0.2303, 0.0131], ["Cl", "4g", 0.2517, 0.3688, 0.254]], "relaxed_in": "r²SCAN+rVV10", "starting_structure": "a measured one from the Crystallography Open Database"}, "ground_state": {"method": "r²SCAN+rVV10", "program": "our DFT code", "energy_above_hull_meV_per_atom": 187, "magnetic_order": "antiferromagnetic"}, "notes_on_the_results": {"notes": ["What a shell has below the lowest energy that is counted, as in the 2s bands of N, O and F, is left out, so its count can be short. That limit may run through a band here, so the marks and centres of N 2p and H 1s may depend on it.", "The remaining notes are on the crystal's structure and ground state.", "Its volume ends 6% smaller than in the measured structure from which it began. The calculation leaves out thermal and zero-point expansion.", "The spins lie 7.0 Å or more apart and hardly couple, so they would be paramagnetic at all but the lowest temperatures."]}, "run_times": {"this_property": ["Our DFT code, r²SCAN+rVV10 single point with density of states (148 atoms, 3×3×3 k-mesh, 6×6×6 k-mesh for the density of states, spin-polarised): 21 min on 16 vCPUs (Intel Xeon)."]}}